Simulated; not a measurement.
{"formula": "ZrCo2", "space_group": "Fd-3m", "property": "surface energy and work function", "of": {"face": "(1 0 0)", "termination": "half a plane of Zr, with 2 Co at 0.87 Å beneath it as cut"}, "method": {"name": "r²SCAN on a slab", "program": "dft", "known_error": "In our r²SCAN tests on four faces of Fe and Ni, work functions were 0.25 to 1.0 eV too low, and Fe's mean surface energy matched measurement; other magnets' are untested."}, "notes": ["The slab was started in the crystal's magnetic order, and no other was tried at the face.", "The surface stress is rough: in our test on one face of a metal, it went from 0.8 to 1.9 N/m with the mesh and the thickness.", "The moments are sizes, for each element's outermost atoms, however deep those lie. Each is within a sphere whose radius is about 0.4 of its atom's shortest bond, so a change in that bond at the face changes the value by that alone.", "The cut leaves half of one plane on each side, and a face that ends in a whole plane can have very different values.", "The cut breaks 41.5 Zr–Co (2.88 Å), 16.6 Co–Co (2.46 Å) and 8.3 Zr–Zr (3.01 Å) bonds per nm², for the two new faces together.", "The slab is bare and stoichiometric. A learned potential (PET-OMat) chose its cut and starting positions, from which r²SCAN relaxed it. A reconstruction may have been missed, and no other thickness was tried.", "The remaining notes are on the crystal's structure and ground state.", "r²SCAN puts the magnetic metals Cr, Fe and Co too low in energy beside many of their compounds, so one that has been made can seem unstable, most of all where that element is among its competing phases.", "r²SCAN can give a metal moments that are too large, or that the real one lacks, and can choose the wrong order."], "values": {"surface_energy_J_per_m2": 2.35, "work_function_eV": 3.73, "tensile_surface_stress_averaged_over_directions_N_per_m": 1.3, "outer_atoms_move_out_from_slab_middle_A": {"Zr": -0.31}, "moment_within_spheres_of_topmost_atoms_μB": {"Zr": 0.36, "Co": 1.56}, "their_moment_within_spheres_in_the_crystal_μB": {"Zr": 0.35, "Co": 1.39}}, "structure": {"origin_choice": 2, "cell": {"a": 6.946}, "sites": [["Zr", "8a", 0.125, 0.125, 0.125], ["Co", "16d", 0.5, 0.5, 0.5]], "relaxed_in": "r²SCAN", "starting_structure": "a measured one from the Crystallography Open Database", "slab": {"atoms": 36, "thickness_A": 10.4, "surface_cell": {"a": 6.95, "b": 6.95, "gamma": 90.0}}}, "ground_state": {"method": "r²SCAN", "program": "dft", "energy_above_hull_meV_per_atom": 34, "magnetic_order": "ferromagnetic"}, "notes_on_the_results": {"notes": ["Another cut of this face gives 2.43 J/m², as the mean of its two sides."]}, "run_times": {"this_property": ["The learned potential PET-OMat, first guess at the structure, which DFT may not use (6 atoms): 8 s on 4 vCPUs (AMD EPYC).", "The learned potential PET-OMat, screening and relaxations of candidate slabs, 3 runs (at most 96 atoms): from 42 s (1 face) to 95 s (7 faces) on 16 vCPUs, summing to 3.0 min.", "r²SCAN relaxation in a fixed cell, 7 runs (spin-polarised, cell with vacuum): from 52 s (18 atoms, 64 k-points, 4 steps) to 9.7 min (60 atoms, 24 k-points, 7 steps) on 16 vCPUs (AMD EPYC), summing to 31 min.", "r²SCAN single point, 10 runs (spin-polarised): from 32 s (18 atoms, 121 k-points, cell with vacuum) to 7.4 min (60 atoms, 44 k-points, cell with vacuum) on 16 vCPUs (AMD EPYC), summing to 25 min.", "r²SCAN single point, 3 runs (6 atoms, spin-polarised): from 95 s (2,057 k-points) to 3.8 min (2,376 k-points) on 4 vCPUs (AMD EPYC), summing to 7.4 min.", "Together these used 16 vCPU-hours.", "These runs were for 7 cuts of its faces together."]}}